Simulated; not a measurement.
{"material": "amorphous Si₇₆Ba₁₇B₇ oxide", "nominal_atomic_percent": {"B": 2.5, "Ba": 6.08, "O": 64.22, "Si": 27.19}, "how_its_cells_were_made": "The learned potential PET-MAD-S 1.6 cooled 6 melts of about 99 atoms (starting temperature 4300 to 4500 K) at 120 K/ps, with its pressure corrected to DFT's, to 45% of their starting temperature, and then to 300 K in a few ps. VASP, in r²SCAN+rVV10 without spin, then relaxed each glass's atoms and volume at 0 K. Springs kept the hot anions from pairing. So fast a quench leaves more disorder than a real glass has, and the composition may really crystallise or unmix.", "cell": "Number 2 of 6. One cell's values scatter about the glass's.", "atoms_in_the_cell": {"B": 2, "Ba": 6, "O": 63, "Si": 27}, "structure": {"method": "A learned potential's quench, last relaxed in r²SCAN+rVV10 by our DFT code.", "cubic_cell_side_angstrom": 11.536, "positions_angstrom": {"B": [[2.34, 3.62, 5.51], [1.97, 9.05, 11.36]], "Ba": [[2.3, 2.81, 2.15], [1.5, 5.79, 7.98], [5.67, 4.67, 1.86], [8.52, 3.07, 11.31], [3.7, 9.48, 3.49], [7.38, 9.91, 1.72]], "O": [[10.37, 5.24, 3.65], [4.78, 2.43, 9.32], [9.24, 7.82, 11.41], [8.66, 9.84, 4.53], [8.09, 1.1, 1.6], [4.87, 6.18, 4.21], [2.95, 5.13, 2.84], [10.68, 9.58, 10.0], [3.61, 4.16, 0.49], [10.58, 2.76, 9.91], [4.06, 0.8, 7.47], [6.67, 5.95, 6.13], [2.42, 2.74, 4.58], [0.03, 7.66, 3.65], [1.09, 8.11, 0.31], [4.85, 7.77, 6.28], [1.72, 9.84, 10.29], [9.31, 7.34, 2.41], [1.24, 9.26, 5.3], [3.88, 10.04, 6.21], [4.36, 0.62, 4.81], [5.15, 11.39, 9.76], [2.95, 4.9, 5.57], [4.6, 9.13, 8.55], [4.08, 6.78, 11.42], [8.75, 4.34, 5.49], [6.66, 7.1, 8.51], [11.23, 1.65, 7.46], [5.23, 8.18, 1.87], [0.62, 10.14, 7.81], [10.92, 2.95, 5.02], [10.97, 6.06, 0.79], [5.53, 9.07, 11.03], [1.51, 3.42, 6.66], [7.11, 9.65, 9.1], [11.26, 7.0, 9.92], [2.51, 7.99, 7.5], [2.5, 7.24, 4.45], [8.94, 3.08, 3.18], [9.38, 0.64, 3.88], [8.36, 5.23, 7.98], [9.25, 7.3, 4.99], [6.2, 4.15, 10.76], [6.66, 0.98, 8.04], [3.81, 4.92, 9.58], [9.23, 0.7, 8.86], [1.93, 0.12, 6.0], [0.32, 6.71, 6.03], [5.49, 11.13, 2.76], [3.15, 9.18, 0.53], [1.71, 5.7, 10.91], [4.74, 2.23, 2.64], [8.48, 0.21, 6.36], [10.66, 4.17, 7.29], [5.82, 4.52, 8.13], [8.33, 5.4, 0.85], [7.79, 8.75, 6.73], [8.45, 2.68, 7.42], [9.13, 7.95, 8.74], [0.22, 0.38, 9.69], [10.88, 10.94, 5.64], [6.75, 8.0, 4.46], [6.88, 1.5, 3.99]], "Si": [[10.72, 1.47, 9.03], [0.44, 10.36, 9.4], [10.05, 8.11, 10.02], [3.85, 8.7, 7.18], [9.38, 11.2, 5.14], [5.16, 1.04, 8.64], [3.24, 5.79, 4.22], [5.35, 1.03, 3.49], [0.78, 10.5, 6.23], [0.99, 7.66, 5.0], [11.51, 2.97, 6.56], [3.32, 5.37, 11.07], [8.21, 1.11, 7.67], [8.15, 8.45, 5.2], [5.56, 9.83, 9.59], [0.52, 6.69, 11.32], [7.65, 8.37, 8.28], [6.82, 5.69, 7.72], [8.26, 1.56, 3.1], [5.2, 3.99, 9.55], [9.77, 3.89, 4.31], [5.77, 6.96, 5.28], [10.17, 6.86, 3.73], [4.51, 8.23, 0.47], [9.38, 6.56, 0.97], [9.06, 4.12, 7.06], [3.56, 0.11, 6.11]]}}, "density": {"method": "The volume that VASP's r²SCAN+rVV10 gave after the learned potential's quench.", "known_error": "It was 4% from the measured density (root mean square) in 45 oxide glasses and dense films.", "g_per_cm3": 2.82}, "thermal_conductivity": {"method": "Calculated by the harmonic theory of Allen and Feldman, in r²SCAN+rVV10 without spin, by our plane-wave PAW DFT code. That relaxed the cell's atoms again at its volume, to 0.003 eV/Å, and found its force constants by perturbation theory, at 500 eV and Γ. They were interpolated to 4×4×4 wavevectors, with the long-ranged forces of the Born charges. A mode's diffusivity sums its couplings to the others by the heat flux, and we gave that sum's delta function a Gaussian's standard deviation of 1.4 meV, which is four spacings of the lower half of the modes. The modes have Bose–Einstein statistics, and the structure is frozen at every temperature. Anharmonicity, the long free paths of sound waves, any electrons' heat and a film's interfaces are left out.", "known_error": "It usually reads low, and it failed its check on films. For about 55 bulk oxide glasses at room temperature, it gave a median 0.8 of the measured value, and 0.65 to 1.1 for eight in ten. About a quarter of those were measured as diffusivities, which we multiplied by our own heat capacities. For 19 oxide and nitride films the median was 0.8 too, but that range was 0.5 to 1.6, and it predicted the changes between one laboratory's films no better than assuming none. In–Zn and In–Ga–Zn oxides read 0.45 to 0.75, and no oxide of Hf or Zr could be checked. Other temperatures are nearly unchecked, and the cold values can be much lower still, as Si₃N₄'s was at 100 K.", "cautions": ["Some of these results are doubtful; see the notes after them."], "at_300_k_w_per_m_k": 0.665, "along_x_y_and_z_at_300_k_w_per_m_k": [0.797, 0.734, 0.463], "by_temperature_w_per_m_k": {"100 K": 0.345, "150 K": 0.469, "200 K": 0.555, "250 K": 0.618, "300 K": 0.665, "400 K": 0.731, "500 K": 0.773, "600 K": 0.801}, "notes_on_the_results": {"cautions": ["In this cell, some interpolated modes away from Γ are imaginary, and are left out."]}}, "dielectric_response": {"method": "Perturbation theory in r²SCAN+rVV10 by our DFT code, on a shifted 2×2×2 mesh, with the ions' part from the harmonic modes at Γ. One soft mode can dominate that part in a cell.", "known_error": "These weren't themselves checked against measurements. In 356 oxide cells both constants were a median 2% above those of a method in VASP, whose static constant erred by about 25% against measured oxides. That one was 1.6 to 1.8 times too high for five of nine films with much La or Zr, and only 0.4 to 0.6 of the four highest measured constants, those of Nb₂O₅, SrTa₂O₆, LaLuO₃ and a bismuth borate.", "electronic_dielectric_constant": 2.32, "static_dielectric_constant": 5.73, "mean_born_charges_e": {"B": 2.14, "Ba": 2.53, "O": -1.67, "Si": 3.18}}, "run_times": ["r²SCAN+rVV10 relaxation, perturbation theory with a field and Allen–Feldman sums in our DFT code (98 atoms): 419 s on 16 vCPUs (AMD EPYC)."]}